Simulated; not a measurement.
{"formula": "SrCaSe2", "space_group": "P4/nmm", "property": "electric field gradients and quadrupole couplings", "method": {"name": "r²SCAN+rVV10", "program": "dft", "known_error": "In our tests on 74 crystals, 83 quadrupole couplings of various elements lay typically 10% from the measured ones, and within 25% four times in five, though small ones can be far off."}, "notes": ["The gradients are for atoms at rest. Vzz is the tensor's principal value of largest size. A coupling is the size of eQVzz/h, for the isotope's tabulated quadrupole moment Q (Stone, IAEA, INDC(NDS)-0833, 2021). A site's number counts its element's sites in the structure's order.", "The remaining notes are on the crystal's structure and ground state.", "The gap in r²SCAN+rVV10 is typically 20 to 30% too narrow, by our tests."], "caution": "The crystal's structure or ground state is in some doubt; see the notes after the results.", "values": {"sites": {"Sr": {"Vzz_1e21_V_per_m2": 1.6, "asymmetry": 0.0, "isotope": "87Sr", "quadrupole_coupling_size_MHz": 11.8, "highest_NQR_line_MHz": 1.96}, "Ca": {"Vzz_1e21_V_per_m2": -0.99, "asymmetry": 0.0, "Vzz_axis": "along c (towards a neighbouring Se)", "isotope": "43Ca", "quadrupole_coupling_size_MHz": 0.972, "highest_NQR_line_MHz": 0.208}, "Se1": {"Vzz_1e21_V_per_m2": -3.37, "asymmetry": 0.0}, "Se2": {"Vzz_1e21_V_per_m2": 3.1, "asymmetry": 0.0}}}, "structure": {"origin_choice": 2, "cell": {"a": 4.31, "c": 12.135}, "sites": [["Sr", "2c", 0.25, 0.25, 0.1284], ["Ca", "2c", 0.25, 0.25, 0.6216], ["Se", "2c", 0.25, 0.25, 0.3809], ["Se", "2c", 0.25, 0.25, 0.8688]], "relaxed_in": "r²SCAN+rVV10", "starting_structure": "a calculated one from the Open Quantum Materials Database"}, "ground_state": {"method": "r²SCAN+rVV10", "program": "dft", "energy_above_hull_meV_per_atom": 20, "magnetic_order": "none"}, "notes_on_the_results": {"notes": ["The remaining notes are on the crystal's structure and ground state.", "Another structure of this formula, one from Alexandria in space group R-3m, lies 10 meV per atom below the crystal."]}, "run_times": {"this_property": ["r²SCAN+rVV10 single point with electric field gradients (8 atoms, 243 k-points): 11 s on 4 vCPUs (AMD EPYC)."]}}